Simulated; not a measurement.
{"formula": "Mn3Pd4Ag", "space_group": "Pmmm", "property": "Bader charges", "method": {"name": "r²SCAN, with Bader's analysis of the density", "program": "our DFT code", "known_error": "In our tests on over 100 crystals, our DFT code's and VASP's mean charges of an element differed by 0.01 e in the median, and by about 0.3 e at most, in perchlorates, where our DFT code's match a calculation with all the electrons."}, "notes": ["Sites are numbered by element in the order of the structure's list, and are given only where an element's atoms differ by 0.05 e or more.", "A Bader charge is not an oxidation state: in a salt it's usually smaller, and in an alloy it also counts how the atoms share the space.", "Our own script averages the atoms' charges, and gives any maximum of the density on a bond between two like atoms of a non-metal or metalloid to those atoms.", "Electrons between the atoms, as in an electride, count as an atom's unless the density has a maximum there.", "The remaining notes are on the crystal's structure and ground state.", "r²SCAN can give a metal moments that are too large, or that the real one lacks, and can choose the wrong order.", "r²SCAN's large moments on Mn made several metals' volumes over 5% too large in our tests."], "values": {"mean_charges_e": {"Mn": 0.84, "Pd": -0.61, "Ag": -0.09}, "charges_of_unlike_sites_e": {"Mn1": 0.8, "Mn2": 0.86, "Pd1": -0.73, "Pd2": -0.46, "Pd3": -0.62}, "mean_basin_volumes_Å3": {"Mn": 11.5, "Pd": 17.6, "Ag": 15.8}}, "structure": {"cell": {"a": 3.635, "b": 4.08, "c": 8.144}, "sites": [["Mn", "1a", 0, 0, 0], ["Mn", "2r", 0, 0.5, 0.2509], ["Pd", "1f", 0.5, 0.5, 0], ["Pd", "1h", 0.5, 0.5, 0.5], ["Pd", "2s", 0.5, 0, 0.2415], ["Ag", "1c", 0, 0, 0.5]], "relaxed_in": "r²SCAN", "starting_structure": "a calculated one from the Alexandria database"}, "ground_state": {"method": "r²SCAN", "program": "our DFT code", "energy_above_hull_meV_per_atom": 12, "magnetic_order": "ferrimagnetic"}, "run_times": {"this_property": ["Our DFT code, r²SCAN single point with Bader charges (8 atoms, 700 k-points, spin-polarised): 33 s on 16 vCPUs (AMD EPYC)."]}}